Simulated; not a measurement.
{"material": "amorphous Si₀.₈Nd₀.₂O₁.₉ on 4H-SiC", "family": "amorphous insulators on GaN and silicon carbide", "design": {"channel": "4H-SiC", "host": "Si", "guest": "Nd", "share": 0.2, "nitrogen": 0}, "what": "one periodic stack of amorphous Si₀.₈Nd₀.₂O₁.₉ and 4H-SiC(0001), with two interfaces", "formula": "Nd8C120H24O88Si152", "method": "Quenched from the melt with the learned potential PET-MAD, and partly relaxed in r²SCAN (our DFT code) with the channel's inner planes held. The barriers use this stack's line-up, HSE06 edges for the channel, and dielectric-dependent PBE0 edges for the vibrating glass. The channel is two mirrored halves, whose backs are capped with hydrogen and face each other across a gap.", "check_against_measurements": {"summary": "Barriers for holes were compared with 18 photoemission values from three groups, mostly of simple oxides on GaN. A change of insulator within one group's values was 0.63 eV off, against 1.03 eV for predicting no change, but among the metal oxides alone it was hardly better than predicting no change. Barriers for electrons failed the same check (1.6 eV off, no better than no change), and oxynitrides, the interface's own dipole and the other properties are unchecked.", "properties": {"barrier for holes": {"bar": "missed, with an error in a change of 0.63 eV, where 0.5 was allowed and predicting no change gives 1.03", "least_change_taken_as_resolved": "0.65 eV"}}, "failed": {"barrier for electrons": "an error in a change of 1.63 eV, against a bar of 0.50 and 1.60 for predicting no change"}}, "known_limit": "Against 12 measured cases on GaN and SiC, ten of this method's conduction edges were within about 0.8 eV, as often high as low. MgO's was about 3 eV too low, and that of an oxide of Al and Ti 1.5 eV too high. So a change in the barrier for electrons between insulators was no better than predicting none. Where our DFT code holds a lanthanide's 4f shell in the core, it uses pslibrary's PAW files with an added f projector. That projector was set by agreement with VASP, so a repeat in VASP isn't wholly independent.", "caveats": ["The learned potential treated Nd as La. DFT has Nd with its 4f shell in the core, so the edges leave out any 4f levels.", "By our own rule, a cell is partly crystallised if its cations' strongest Bragg peak is over half a perfect crystal's. Glassy ones have 0.15 to 0.4 of it, and some lie between.", "The hybrid's gaps of these glasses can miss those of real films by about 2 eV either way. Silica's is 9.9 eV against a measured 8.9 (Afanas'ev and Stesmans, 2000), and MgO's barriers on GaN are 2.3 eV for holes and 0.1 for electrons, against a measured 1.2 and 2.8 (Supardan and colleagues, 2019)."], "against_photoemission": "This very pair wasn't compared. In the check's SiO₂ on 4H-SiC, the insulator's conduction edge over the channel's valence edge is 0.13 eV above one group's measured value, and the barrier for holes is 0.88 eV above one group's measured value. This design may miss by another amount.", "quench_ps": 13.8, "partly_crystallised": false, "strongest_bragg_peak_of_the_cations": 0.201, "barriers_ev": {"electrons": 2.84, "holes": 1.969}, "r2scan_gap_at_one_k_point_ev": 2.151, "largest_force_left_ev_angstrom": 0.14, "structure_from_learned_potential": {"lattice_angstrom": [[9.228, 5.328, 0.0], [-9.228, 5.328, 0.0], [0.0, 0.0, 47.924]], "sites_fractional": [["Si", 0.0058, 0.5068, 0.5733], ["Si", 0.168, 0.8352, 0.5702], ["Si", 0.0015, 0.9998, 0.5728], ["Si", 0.1655, 0.331, 0.5742], ["Si", 0.3321, 0.6666, 0.571], ["Si", 0.3331, 0.1711, 0.5716], ["Si", 0.4979, 0.4994, 0.5714], ["Si", 0.6684, 0.8345, 0.565], ["Si", 0.5043, 0.007, 0.5728], ["Si", 0.6629, 0.3366, 0.5726], ["Si", 0.8376, 0.67, 0.574], ["Si", 0.8319, 0.1669, 0.5721], ["C", 0.1682, 0.6682, 0.5572], ["C", 0.3369, 0.0045, 0.5595], ["C", 0.166, 0.1668, 0.5587], ["C", 0.3322, 0.5002, 0.5593], ["C", 0.501, 0.8366, 0.5594], ["C", 0.4994, 0.3354, 0.5576], ["C", 0.6673, 0.6666, 0.5592], ["C", 0.8348, 0.0016, 0.5584], ["C", 0.6677, 0.1712, 0.559], ["C", 0.8346, 0.501, 0.5604], ["C", 0.0007, 0.8346, 0.5586], ["C", 0.9999, 0.335, 0.5605], ["Si", 0.1661, 0.6661, 0.5188], ["Si", 0.3342, 0.0014, 0.5195], ["Si", 0.1668, 0.1668, 0.5196], ["Si", 0.3322, 0.499, 0.5196], ["Si", 0.4996, 0.834, 0.5188], ["Si", 0.4995, 0.3333, 0.5189], ["Si", 0.667, 0.666, 0.5189], ["Si", 0.8343, 0.0008, 0.5186], ["Si", 0.6669, 0.1683, 0.5195], ["Si", 0.834, 0.5001, 0.5202], ["Si", 0.0002, 0.8334, 0.5195], ["Si", 0.0, 0.3341, 0.5202], ["C", 0.1667, 0.5, 0.5063], ["C", 0.3333, 0.8333, 0.5063], ["C", 0.1667, 1.0, 0.5063], ["C", 0.3333, 0.3333, 0.5063], ["C", 0.5, 0.6667, 0.5063], ["C", 0.5, 0.1667, 0.5063], ["C", 0.6667, 0.5, 0.5063], ["C", 0.8333, 0.8333, 0.5063], ["C", 0.6667, 1.0, 0.5063], ["C", 0.8333, 0.3333, 0.5063], ["C", 0.0, 0.6667, 0.5063], ["C", 0.0, 0.1667, 0.5063], ["Si", 0.1667, 0.5, 0.4668], ["Si", 0.3333, 0.8333, 0.4668], ["Si", 0.1667, 1.0, 0.4668], ["Si", 0.3333, 0.3333, 0.4668], ["Si", 0.5, 0.6667, 0.4668], ["Si", 0.5, 0.1667, 0.4668], ["Si", 0.6667, 0.5, 0.4668], ["Si", 0.8333, 0.8333, 0.4668], ["Si", 0.6667, 1.0, 0.4668], ["Si", 0.8333, 0.3333, 0.4668], ["Si", 0.0, 0.6667, 0.4668], ["Si", 0.0, 0.1667, 0.4668], ["C", 0.1667, 0.6667, 0.4536], ["C", 0.3333, 0.0, 0.4536], ["C", 0.1667, 0.1667, 0.4536], ["C", 0.3333, 0.5, 0.4536], ["C", 0.5, 0.8333, 0.4536], ["C", 0.5, 0.3333, 0.4536], ["C", 0.6667, 0.6667, 0.4536], ["C", 0.8333, 0.0, 0.4536], ["C", 0.6667, 0.1667, 0.4536], ["C", 0.8333, 0.5, 0.4536], ["C", 0.0, 0.8333, 0.4536], ["C", 0.0, 0.3333, 0.4536], ["Si", 0.1667, 0.6667, 0.4142], ["Si", 0.3333, 0.0, 0.4142], ["Si", 0.1667, 0.1667, 0.4142], ["Si", 0.3333, 0.5, 0.4142], ["Si", 0.5, 0.8333, 0.4142], ["Si", 0.5, 0.3333, 0.4142], ["Si", 0.6667, 0.6667, 0.4142], ["Si", 0.8333, 0.0, 0.4142], ["Si", 0.6667, 0.1667, 0.4142], ["Si", 0.8333, 0.5, 0.4142], ["Si", 0.0, 0.8333, 0.4142], ["Si", 0.0, 0.3333, 0.4142], ["C", 1.0, 0.5, 0.4012], ["C", 0.1667, 0.8333, 0.4012], ["C", 0.0, 0.0, 0.4012], ["C", 0.1667, 0.3333, 0.4012], ["C", 0.3333, 0.6667, 0.4012], ["C", 0.3333, 0.1667, 0.4012], ["C", 0.5, 0.5, 0.4012], ["C", 0.6667, 0.8333, 0.4012], ["C", 0.5, 1.0, 0.4012], ["C", 0.6667, 0.3333, 0.4012], ["C", 0.8333, 0.6667, 0.4012], ["C", 0.8333, 0.1667, 0.4012], ["Si", 1.0, 0.5, 0.3617], ["Si", 0.1667, 0.8333, 0.3617], ["Si", 0.0, 0.0, 0.3617], ["Si", 0.1667, 0.3333, 0.3617], ["Si", 0.3333, 0.6667, 0.3617], ["Si", 0.3333, 0.1667, 0.3617], ["Si", 0.5, 0.5, 0.3617], ["Si", 0.6667, 0.8333, 0.3617], ["Si", 0.5, 1.0, 0.3617], ["Si", 0.6667, 0.3333, 0.3617], ["Si", 0.8333, 0.6667, 0.3617], ["Si", 0.8333, 0.1667, 0.3617], ["C", 0.1667, 0.6667, 0.3485], ["C", 0.3333, 0.0, 0.3485], ["C", 0.1667, 0.1667, 0.3485], ["C", 0.3333, 0.5, 0.3485], ["C", 0.5, 0.8333, 0.3485], ["C", 0.5, 0.3333, 0.3485], ["C", 0.6667, 0.6667, 0.3485], ["C", 0.8333, 0.0, 0.3485], ["C", 0.6667, 0.1667, 0.3485], ["C", 0.8333, 0.5, 0.3485], ["C", 0.0, 0.8333, 0.3485], ["C", 0.0, 0.3333, 0.3485], ["H", 0.1667, 0.6667, 0.3262], ["H", 0.3333, 0.0, 0.3262], ["H", 0.1667, 0.1667, 0.3262], ["H", 0.3333, 0.5, 0.3262], ["H", 0.5, 0.8333, 0.3262], ["H", 0.5, 0.3333, 0.3262], ["H", 0.6667, 0.6667, 0.3262], ["H", 0.8333, 0.0, 0.3262], ["H", 0.6667, 0.1667, 0.3262], ["H", 0.8333, 0.5, 0.3262], ["H", 0.0, 0.8333, 0.3262], ["H", 0.0, 0.3333, 0.3262], ["Si", 0.9984, 0.5005, 0.9994], ["Si", 0.1659, 0.8367, 0.998], ["Si", 1.0, 0.0048, 0.9998], ["Si", 0.1654, 0.3354, 0.0006], ["Si", 0.3304, 0.6703, 0.0008], ["Si", 0.3355, 0.1701, 0.0008], ["Si", 0.4998, 0.5, 0.0031], ["Si", 0.656, 0.8265, 0.9994], ["Si", 0.5017, 0.0022, 0.9995], ["Si", 0.6659, 0.3364, 0.0012], ["Si", 0.8318, 0.6724, 0.9983], ["Si", 0.8356, 0.1694, 0.0019], ["C", 0.1636, 0.6686, 0.0125], ["C", 0.3345, 0.0025, 0.0123], ["C", 0.1678, 0.1687, 0.0131], ["C", 0.3319, 0.502, 0.013], ["C", 0.498, 0.8355, 0.0137], ["C", 0.4999, 0.3329, 0.0149], ["C", 0.6665, 0.6682, 0.0135], ["C", 0.8285, 0.9967, 0.0122], ["C", 0.6681, 0.1701, 0.0127], ["C", 0.8323, 0.5046, 0.0121], ["C", 0.9986, 0.8367, 0.0118], ["C", 0.0007, 0.3359, 0.0143], ["Si", 0.166, 0.6672, 0.0521], ["Si", 0.3334, 0.0001, 0.0521], ["Si", 0.1669, 0.1667, 0.0527], ["Si", 0.3325, 0.5002, 0.0528], ["Si", 0.4997, 0.8339, 0.0527], ["Si", 0.5, 0.3328, 0.0536], ["Si", 0.6675, 0.6675, 0.0528], ["Si", 0.8322, 0.9987, 0.0523], ["Si", 0.6668, 0.1673, 0.0527], ["Si", 0.8333, 0.5014, 0.0522], ["Si", 0.9996, 0.8338, 0.0519], ["Si", 0.0004, 0.3342, 0.053], ["C", 0.1667, 0.5, 0.0656], ["C", 0.3333, 0.8333, 0.0656], ["C", 0.1667, 1.0, 0.0656], ["C", 0.3333, 0.3333, 0.0656], ["C", 0.5, 0.6667, 0.0656], ["C", 0.5, 0.1667, 0.0656], ["C", 0.6667, 0.5, 0.0656], ["C", 0.8333, 0.8333, 0.0656], ["C", 0.6667, 1.0, 0.0656], ["C", 0.8333, 0.3333, 0.0656], ["C", 0.0, 0.6667, 0.0656], ["C", 0.0, 0.1667, 0.0656], ["Si", 0.1667, 0.5, 0.1051], ["Si", 0.3333, 0.8333, 0.1051], ["Si", 0.1667, 1.0, 0.1051], ["Si", 0.3333, 0.3333, 0.1051], ["Si", 0.5, 0.6667, 0.1051], ["Si", 0.5, 0.1667, 0.1051], ["Si", 0.6667, 0.5, 0.1051], ["Si", 0.8333, 0.8333, 0.1051], ["Si", 0.6667, 1.0, 0.1051], ["Si", 0.8333, 0.3333, 0.1051], ["Si", 0.0, 0.6667, 0.1051], ["Si", 0.0, 0.1667, 0.1051], ["C", 0.1667, 0.6667, 0.1182], ["C", 0.3333, 0.0, 0.1182], ["C", 0.1667, 0.1667, 0.1182], ["C", 0.3333, 0.5, 0.1182], ["C", 0.5, 0.8333, 0.1182], ["C", 0.5, 0.3333, 0.1182], ["C", 0.6667, 0.6667, 0.1182], ["C", 0.8333, 0.0, 0.1182], ["C", 0.6667, 0.1667, 0.1182], ["C", 0.8333, 0.5, 0.1182], ["C", 0.0, 0.8333, 0.1182], ["C", 0.0, 0.3333, 0.1182], ["Si", 0.1667, 0.6667, 0.1576], ["Si", 0.3333, 0.0, 0.1576], ["Si", 0.1667, 0.1667, 0.1576], ["Si", 0.3333, 0.5, 0.1576], ["Si", 0.5, 0.8333, 0.1576], ["Si", 0.5, 0.3333, 0.1576], ["Si", 0.6667, 0.6667, 0.1576], ["Si", 0.8333, 0.0, 0.1576], ["Si", 0.6667, 0.1667, 0.1576], ["Si", 0.8333, 0.5, 0.1576], ["Si", 0.0, 0.8333, 0.1576], ["Si", 0.0, 0.3333, 0.1576], ["C", 1.0, 0.5, 0.1706], ["C", 0.1667, 0.8333, 0.1706], ["C", 0.0, 0.0, 0.1706], ["C", 0.1667, 0.3333, 0.1706], ["C", 0.3333, 0.6667, 0.1706], ["C", 0.3333, 0.1667, 0.1706], ["C", 0.5, 0.5, 0.1706], ["C", 0.6667, 0.8333, 0.1706], ["C", 0.5, 1.0, 0.1706], ["C", 0.6667, 0.3333, 0.1706], ["C", 0.8333, 0.6667, 0.1706], ["C", 0.8333, 0.1667, 0.1706], ["Si", 1.0, 0.5, 0.2102], ["Si", 0.1667, 0.8333, 0.2102], ["Si", 0.0, 0.0, 0.2102], ["Si", 0.1667, 0.3333, 0.2102], ["Si", 0.3333, 0.6667, 0.2102], ["Si", 0.3333, 0.1667, 0.2102], ["Si", 0.5, 0.5, 0.2102], ["Si", 0.6667, 0.8333, 0.2102], ["Si", 0.5, 1.0, 0.2102], ["Si", 0.6667, 0.3333, 0.2102], ["Si", 0.8333, 0.6667, 0.2102], ["Si", 0.8333, 0.1667, 0.2102], ["C", 0.1667, 0.6667, 0.2233], ["C", 0.3333, 0.0, 0.2233], ["C", 0.1667, 0.1667, 0.2233], ["C", 0.3333, 0.5, 0.2233], ["C", 0.5, 0.8333, 0.2233], ["C", 0.5, 0.3333, 0.2233], ["C", 0.6667, 0.6667, 0.2233], ["C", 0.8333, 0.0, 0.2233], ["C", 0.6667, 0.1667, 0.2233], ["C", 0.8333, 0.5, 0.2233], ["C", 0.0, 0.8333, 0.2233], ["C", 0.0, 0.3333, 0.2233], ["H", 0.1667, 0.6667, 0.2456], ["H", 0.3333, 0.0, 0.2456], ["H", 0.1667, 0.1667, 0.2456], ["H", 0.3333, 0.5, 0.2456], ["H", 0.5, 0.8333, 0.2456], ["H", 0.5, 0.3333, 0.2456], ["H", 0.6667, 0.6667, 0.2456], ["H", 0.8333, 0.0, 0.2456], ["H", 0.6667, 0.1667, 0.2456], ["H", 0.8333, 0.5, 0.2456], ["H", 0.0, 0.8333, 0.2456], ["H", 0.0, 0.3333, 0.2456], ["Si", 0.2455, 0.225, 0.775], ["O", 0.5918, 0.2267, 0.6892], ["Si", 0.5035, 0.3474, 0.9542], ["O", 0.4598, 0.0641, 0.8274], ["O", 0.7798, 0.9312, 0.6821], ["O", 0.7068, 0.1599, 0.6513], ["Si", 0.5749, 0.74, 0.7496], ["Si", 0.5186, 0.5343, 0.9093], ["O", 0.6532, 0.6764, 0.6593], ["O", 0.1709, 0.7776, 0.8343], ["O", 0.4998, 0.8433, 0.9232], ["O", 0.6282, 0.6196, 0.7481], ["O", 0.7788, 0.2538, 0.745], ["O", 0.638, 0.0819, 0.8668], ["O", 0.5323, 0.3968, 0.922], ["Si", 0.5229, 0.4527, 0.7385], ["O", 0.6776, 0.6734, 0.9149], ["O", 0.3689, 0.3692, 0.7568], ["Si", 0.4314, 0.1089, 0.6993], ["O", 0.8202, 0.6105, 0.8638], ["O", 0.1653, 0.8515, 0.965], ["Si", 0.7425, 0.296, 0.6715], ["O", 0.2456, 0.0328, 0.862], ["O", 0.3791, 0.5539, 0.8255], ["O", 0.4084, 0.0345, 0.9182], ["O", 0.4773, 0.5256, 0.877], ["O", 0.4592, 0.3375, 0.6521], ["Si", 0.4913, 0.3416, 0.6194], ["Si", 0.9949, 0.9299, 0.7564], ["Si", 0.3447, 0.4661, 0.8539], ["O", 0.0468, 0.4883, 0.8282], ["Nd", 0.2781, 0.5291, 0.7827], ["O", 0.344, 0.1788, 0.7936], ["O", 0.6295, 0.3306, 0.6067], ["Si", 0.5251, 0.0045, 0.9314], ["Si", 0.613, 0.2214, 0.7482], ["O", 0.3243, 0.6777, 0.6049], ["O", 0.8351, 0.6723, 0.6067], ["Si", 0.4718, 0.7198, 0.9459], ["O", 0.153, 0.2835, 0.7912], ["O", 0.4065, 0.6482, 0.7427], ["O", 0.6693, 0.8878, 0.7326], ["O", 0.2767, 0.2108, 0.9015], ["Nd", 0.1166, 0.15, 0.6413], ["Si", 0.0633, 0.6391, 0.8154], ["O", 0.8113, 0.1384, 0.6056], ["O", 0.0881, 0.7763, 0.8843], ["O", 0.4164, 0.5723, 0.9279], ["O", 0.6211, 0.7924, 0.9656], ["O", 0.4787, 0.7602, 0.6824], ["O", 0.9832, 0.4844, 0.9661], ["O", 0.3312, 0.1833, 0.6957], ["O", 0.3466, 0.194, 0.6063], ["O", 0.0406, 0.5427, 0.6073], ["Nd", 0.2499, 0.6233, 0.7013], ["O", 0.068, 0.7208, 0.6896], ["O", 0.5814, 0.1623, 0.7805], ["O", 0.9841, 0.8637, 0.843], ["O", 0.243, 0.7665, 0.7358], ["Si", 0.8184, 0.965, 0.7146], ["O", 0.3379, 0.679, 0.9669], ["O", 0.6897, 0.1139, 0.9211], ["Nd", 0.8384, 0.2209, 0.8072], ["O", 0.2082, 0.4726, 0.8693], ["Si", 0.1897, 0.6917, 0.6177], ["Si", 0.1313, 0.8726, 0.8553], ["O", 0.9763, 0.1975, 0.9206], ["O", 0.5043, 0.4831, 0.9694], ["O", 0.2192, 0.7357, 0.6499], ["Si", 0.9394, 0.6203, 0.8861], ["O", 0.8235, 0.6836, 0.9639], ["O", 0.9066, 0.6264, 0.813], ["O", 0.5252, 0.0165, 0.6067], ["O", 0.163, 0.32, 0.6074], ["O", 0.9954, 0.0005, 0.6059], ["O", 0.8577, 0.1762, 0.9677], ["O", 0.519, 0.0078, 0.9659], ["O", 0.0487, 0.8169, 0.7631], ["O", 0.4913, 0.4558, 0.7057], ["O", 0.2452, 0.3602, 0.6751], ["O", 0.5066, 0.2464, 0.8686], ["O", 0.6428, 0.8972, 0.6359], ["Si", 0.8492, 0.7025, 0.835], ["O", 0.8747, 0.3234, 0.6927], ["Si", 0.3826, 0.3449, 0.6821], ["O", 0.9335, 0.8743, 0.9182], ["O", 0.0686, 0.4189, 0.7347], ["Si", 0.5828, 0.1757, 0.8498], ["Nd", 0.7948, 0.0364, 0.8846], ["O", 0.944, 0.2486, 0.8565], ["Si", 0.001, 0.1802, 0.9527], ["O", 0.7243, 0.7253, 0.8223], ["Nd", 0.861, 0.6808, 0.6543], ["Si", 0.624, 0.8059, 0.6655], ["Si", 0.4214, 0.0816, 0.796], ["Si", 0.74, 0.8566, 0.8016], ["O", 0.1381, 0.0896, 0.7557], ["O", 0.4718, 0.0958, 0.7319], ["O", 0.8798, 0.9124, 0.7808], ["O", 0.359, 0.1987, 0.9656], ["Si", 0.337, 0.2046, 0.8717], ["O", 0.4991, 0.4846, 0.6052], ["O", 0.3452, 0.9531, 0.6845], ["O", 0.3176, 0.9264, 0.7823], ["O", 0.7622, 0.991, 0.8202], ["O", 0.1344, 0.654, 0.7851], ["O", 0.9169, 0.8985, 0.7263], ["Si", 0.1847, 0.8474, 0.6704], ["Nd", 0.1873, 0.0003, 0.9275], ["Si", 0.8296, 0.719, 0.9306], ["O", 0.1459, 0.3181, 0.9663], ["O", 0.3031, 0.2984, 0.8491], ["Si", 0.6681, 0.0517, 0.6258], ["O", 0.8749, 0.5983, 0.9174], ["O", 0.5923, 0.787, 0.7829], ["Si", 0.9182, 0.2922, 0.7233], ["O", 0.911, 0.1357, 0.7212], ["O", 0.0072, 0.0379, 0.9653], ["O", 0.1787, 0.8259, 0.6038], ["O", 0.6137, 0.3723, 0.7452], ["O", 0.9731, 0.4865, 0.8824], ["Nd", 0.847, 0.3512, 0.9313], ["O", 0.1181, 0.9345, 0.6549], ["Si", 0.0454, 0.4192, 0.86], ["O", 0.6447, 0.3349, 0.9658], ["O", 0.7188, 0.2965, 0.8319], ["O", 0.7803, 0.4431, 0.6573], ["Si", 0.1912, 0.8004, 0.7634]]}, "structure_after_r2scan": {"lattice_angstrom": [[9.228, 5.328, 0.0], [-9.228, 5.328, 0.0], [0.0, 0.0, 47.924]], "sites_fractional": [["Si", 0.0047, 0.5025, 0.5724], ["Si", 0.1683, 0.8322, 0.5705], ["Si", 0.0022, 0.9969, 0.5729], ["Si", 0.1658, 0.3281, 0.5746], ["Si", 0.3324, 0.6642, 0.571], ["Si", 0.3336, 0.1678, 0.5709], ["Si", 0.4981, 0.4968, 0.5715], ["Si", 0.6688, 0.8325, 0.5656], ["Si", 0.5057, 0.0047, 0.5732], ["Si", 0.6644, 0.334, 0.5722], ["Si", 0.8385, 0.6672, 0.5734], ["Si", 0.8322, 0.1642, 0.5718], ["C", 0.1686, 0.6662, 0.5571], ["C", 0.3373, 0.0013, 0.5597], ["C", 0.1666, 0.1646, 0.5587], ["C", 0.3326, 0.4981, 0.5595], ["C", 0.5013, 0.8344, 0.5595], ["C", 0.5001, 0.3332, 0.5575], ["C", 0.6674, 0.6646, 0.5594], ["C", 0.8356, 0.9992, 0.5584], ["C", 0.668, 0.1688, 0.5589], ["C", 0.8345, 0.4984, 0.5599], ["C", 0.0017, 0.8325, 0.5585], ["C", 0.0005, 0.332, 0.5603], ["Si", 0.1662, 0.6658, 0.5188], ["Si", 0.3343, 0.0008, 0.5197], ["Si", 0.1667, 0.1663, 0.5197], ["Si", 0.3322, 0.4985, 0.5198], ["Si", 0.4998, 0.8337, 0.5189], ["Si", 0.4995, 0.333, 0.5189], ["Si", 0.6669, 0.6659, 0.519], ["Si", 0.8343, 0.0001, 0.5188], ["Si", 0.6668, 0.1679, 0.5196], ["Si", 0.8339, 0.4995, 0.52], ["Si", 0.0005, 0.8331, 0.5196], ["Si", 0.0001, 0.3334, 0.5202], ["C", 0.1667, 0.5, 0.5063], ["C", 0.3333, 0.8333, 0.5063], ["C", 0.1667, 1.0, 0.5063], ["C", 0.3333, 0.3333, 0.5063], ["C", 0.5, 0.6667, 0.5063], ["C", 0.5, 0.1667, 0.5063], ["C", 0.6667, 0.5, 0.5063], ["C", 0.8333, 0.8333, 0.5063], ["C", 0.6667, 1.0, 0.5063], ["C", 0.8333, 0.3333, 0.5063], ["C", 0.0, 0.6667, 0.5063], ["C", 0.0, 0.1667, 0.5063], ["Si", 0.1667, 0.5, 0.4668], ["Si", 0.3333, 0.8333, 0.4668], ["Si", 0.1667, 1.0, 0.4668], ["Si", 0.3333, 0.3333, 0.4668], ["Si", 0.5, 0.6667, 0.4668], ["Si", 0.5, 0.1667, 0.4668], ["Si", 0.6667, 0.5, 0.4668], ["Si", 0.8333, 0.8333, 0.4668], ["Si", 0.6667, 1.0, 0.4668], ["Si", 0.8333, 0.3333, 0.4668], ["Si", 0.0, 0.6667, 0.4668], ["Si", 0.0, 0.1667, 0.4668], ["C", 0.1667, 0.6667, 0.4536], ["C", 0.3333, 0.0, 0.4536], ["C", 0.1667, 0.1667, 0.4536], ["C", 0.3333, 0.5, 0.4536], ["C", 0.5, 0.8333, 0.4536], ["C", 0.5, 0.3333, 0.4536], ["C", 0.6667, 0.6667, 0.4536], ["C", 0.8333, 0.0, 0.4536], ["C", 0.6667, 0.1667, 0.4536], ["C", 0.8333, 0.5, 0.4536], ["C", 0.0, 0.8333, 0.4536], ["C", 0.0, 0.3333, 0.4536], ["Si", 0.1667, 0.6667, 0.4142], ["Si", 0.3333, 0.0, 0.4142], ["Si", 0.1667, 0.1667, 0.4142], ["Si", 0.3333, 0.5, 0.4142], ["Si", 0.5, 0.8333, 0.4142], ["Si", 0.5, 0.3333, 0.4142], ["Si", 0.6667, 0.6667, 0.4142], ["Si", 0.8333, 0.0, 0.4142], ["Si", 0.6667, 0.1667, 0.4142], ["Si", 0.8333, 0.5, 0.4142], ["Si", 0.0, 0.8333, 0.4142], ["Si", 0.0, 0.3333, 0.4142], ["C", 1.0, 0.5, 0.4012], ["C", 0.1667, 0.8333, 0.4012], ["C", 0.0, 0.0, 0.4012], ["C", 0.1667, 0.3333, 0.4012], ["C", 0.3333, 0.6667, 0.4012], ["C", 0.3333, 0.1667, 0.4012], ["C", 0.5, 0.5, 0.4012], ["C", 0.6667, 0.8333, 0.4012], ["C", 0.5, 1.0, 0.4012], ["C", 0.6667, 0.3333, 0.4012], ["C", 0.8333, 0.6667, 0.4012], ["C", 0.8333, 0.1667, 0.4012], ["Si", 1.0, 0.5, 0.3617], ["Si", 0.1667, 0.8333, 0.3617], ["Si", 0.0, 0.0, 0.3617], ["Si", 0.1667, 0.3333, 0.3617], ["Si", 0.3333, 0.6667, 0.3617], ["Si", 0.3333, 0.1667, 0.3617], ["Si", 0.5, 0.5, 0.3617], ["Si", 0.6667, 0.8333, 0.3617], ["Si", 0.5, 1.0, 0.3617], ["Si", 0.6667, 0.3333, 0.3617], ["Si", 0.8333, 0.6667, 0.3617], ["Si", 0.8333, 0.1667, 0.3617], ["C", 0.1667, 0.6667, 0.3485], ["C", 0.3333, 0.0, 0.3485], ["C", 0.1667, 0.1667, 0.3485], ["C", 0.3333, 0.5, 0.3485], ["C", 0.5, 0.8333, 0.3485], ["C", 0.5, 0.3333, 0.3485], ["C", 0.6667, 0.6667, 0.3485], ["C", 0.8333, 0.0, 0.3485], ["C", 0.6667, 0.1667, 0.3485], ["C", 0.8333, 0.5, 0.3485], ["C", 0.0, 0.8333, 0.3485], ["C", 0.0, 0.3333, 0.3485], ["H", 0.1667, 0.6667, 0.3262], ["H", 0.3333, 0.0, 0.3262], ["H", 0.1667, 0.1667, 0.3262], ["H", 0.3333, 0.5, 0.3262], ["H", 0.5, 0.8333, 0.3262], ["H", 0.5, 0.3333, 0.3262], ["H", 0.6667, 0.6667, 0.3262], ["H", 0.8333, 0.0, 0.3262], ["H", 0.6667, 0.1667, 0.3262], ["H", 0.8333, 0.5, 0.3262], ["H", 0.0, 0.8333, 0.3262], ["H", 0.0, 0.3333, 0.3262], ["Si", 0.9985, 0.5, 0.9996], ["Si", 0.1649, 0.8354, 0.9982], ["Si", 0.9994, 0.0032, 0.9997], ["Si", 0.1643, 0.3341, 0.0007], ["Si", 0.3307, 0.67, 0.0002], ["Si", 0.3346, 0.1682, 0.0005], ["Si", 0.4988, 0.4986, 0.0026], ["Si", 0.6562, 0.8248, 0.9996], ["Si", 0.5001, 0.0005, 0.9992], ["Si", 0.665, 0.3354, 0.0008], ["Si", 0.8305, 0.6697, 0.9982], ["Si", 0.8343, 0.1681, 0.002], ["C", 0.1643, 0.6681, 0.0125], ["C", 0.3339, 0.0014, 0.0123], ["C", 0.1674, 0.1675, 0.013], ["C", 0.3314, 0.5014, 0.0128], ["C", 0.4979, 0.8348, 0.0135], ["C", 0.4989, 0.3319, 0.0146], ["C", 0.6656, 0.6661, 0.0135], ["C", 0.8282, 0.9957, 0.0122], ["C", 0.6667, 0.1688, 0.0125], ["C", 0.8315, 0.5031, 0.0121], ["C", 0.9972, 0.8351, 0.0118], ["C", 0.9998, 0.3346, 0.0144], ["Si", 0.1662, 0.6671, 0.052], ["Si", 0.3334, 0.9999, 0.052], ["Si", 0.1669, 0.1664, 0.0525], ["Si", 0.3323, 0.5001, 0.0525], ["Si", 0.4996, 0.8338, 0.0525], ["Si", 0.4999, 0.3325, 0.0533], ["Si", 0.6672, 0.6669, 0.0527], ["Si", 0.832, 0.9982, 0.0522], ["Si", 0.6665, 0.1671, 0.0525], ["Si", 0.8329, 0.5009, 0.0521], ["Si", 0.9991, 0.8334, 0.0518], ["Si", 0.0003, 0.334, 0.053], ["C", 0.1667, 0.5, 0.0656], ["C", 0.3333, 0.8333, 0.0656], ["C", 0.1667, 1.0, 0.0656], ["C", 0.3333, 0.3333, 0.0656], ["C", 0.5, 0.6667, 0.0656], ["C", 0.5, 0.1667, 0.0656], ["C", 0.6667, 0.5, 0.0656], ["C", 0.8333, 0.8333, 0.0656], ["C", 0.6667, 1.0, 0.0656], ["C", 0.8333, 0.3333, 0.0656], ["C", 0.0, 0.6667, 0.0656], ["C", 0.0, 0.1667, 0.0656], ["Si", 0.1667, 0.5, 0.1051], ["Si", 0.3333, 0.8333, 0.1051], ["Si", 0.1667, 1.0, 0.1051], ["Si", 0.3333, 0.3333, 0.1051], ["Si", 0.5, 0.6667, 0.1051], ["Si", 0.5, 0.1667, 0.1051], ["Si", 0.6667, 0.5, 0.1051], ["Si", 0.8333, 0.8333, 0.1051], ["Si", 0.6667, 1.0, 0.1051], ["Si", 0.8333, 0.3333, 0.1051], ["Si", 0.0, 0.6667, 0.1051], ["Si", 0.0, 0.1667, 0.1051], ["C", 0.1667, 0.6667, 0.1182], ["C", 0.3333, 0.0, 0.1182], ["C", 0.1667, 0.1667, 0.1182], ["C", 0.3333, 0.5, 0.1182], ["C", 0.5, 0.8333, 0.1182], ["C", 0.5, 0.3333, 0.1182], ["C", 0.6667, 0.6667, 0.1182], ["C", 0.8333, 0.0, 0.1182], ["C", 0.6667, 0.1667, 0.1182], ["C", 0.8333, 0.5, 0.1182], ["C", 0.0, 0.8333, 0.1182], ["C", 0.0, 0.3333, 0.1182], ["Si", 0.1667, 0.6667, 0.1576], ["Si", 0.3333, 0.0, 0.1576], ["Si", 0.1667, 0.1667, 0.1576], ["Si", 0.3333, 0.5, 0.1576], ["Si", 0.5, 0.8333, 0.1576], ["Si", 0.5, 0.3333, 0.1576], ["Si", 0.6667, 0.6667, 0.1576], ["Si", 0.8333, 0.0, 0.1576], ["Si", 0.6667, 0.1667, 0.1576], ["Si", 0.8333, 0.5, 0.1576], ["Si", 0.0, 0.8333, 0.1576], ["Si", 0.0, 0.3333, 0.1576], ["C", 1.0, 0.5, 0.1706], ["C", 0.1667, 0.8333, 0.1706], ["C", 0.0, 0.0, 0.1706], ["C", 0.1667, 0.3333, 0.1706], ["C", 0.3333, 0.6667, 0.1706], ["C", 0.3333, 0.1667, 0.1706], ["C", 0.5, 0.5, 0.1706], ["C", 0.6667, 0.8333, 0.1706], ["C", 0.5, 1.0, 0.1706], ["C", 0.6667, 0.3333, 0.1706], ["C", 0.8333, 0.6667, 0.1706], ["C", 0.8333, 0.1667, 0.1706], ["Si", 1.0, 0.5, 0.2102], ["Si", 0.1667, 0.8333, 0.2102], ["Si", 0.0, 0.0, 0.2102], ["Si", 0.1667, 0.3333, 0.2102], ["Si", 0.3333, 0.6667, 0.2102], ["Si", 0.3333, 0.1667, 0.2102], ["Si", 0.5, 0.5, 0.2102], ["Si", 0.6667, 0.8333, 0.2102], ["Si", 0.5, 1.0, 0.2102], ["Si", 0.6667, 0.3333, 0.2102], ["Si", 0.8333, 0.6667, 0.2102], ["Si", 0.8333, 0.1667, 0.2102], ["C", 0.1667, 0.6667, 0.2233], ["C", 0.3333, 0.0, 0.2233], ["C", 0.1667, 0.1667, 0.2233], ["C", 0.3333, 0.5, 0.2233], ["C", 0.5, 0.8333, 0.2233], ["C", 0.5, 0.3333, 0.2233], ["C", 0.6667, 0.6667, 0.2233], ["C", 0.8333, 0.0, 0.2233], ["C", 0.6667, 0.1667, 0.2233], ["C", 0.8333, 0.5, 0.2233], ["C", 0.0, 0.8333, 0.2233], ["C", 0.0, 0.3333, 0.2233], ["H", 0.1667, 0.6667, 0.2456], ["H", 0.3333, 0.0, 0.2456], ["H", 0.1667, 0.1667, 0.2456], ["H", 0.3333, 0.5, 0.2456], ["H", 0.5, 0.8333, 0.2456], ["H", 0.5, 0.3333, 0.2456], ["H", 0.6667, 0.6667, 0.2456], ["H", 0.8333, 0.0, 0.2456], ["H", 0.6667, 0.1667, 0.2456], ["H", 0.8333, 0.5, 0.2456], ["H", 0.0, 0.8333, 0.2456], ["H", 0.0, 0.3333, 0.2456], ["Si", 0.238, 0.1922, 0.7742], ["O", 0.6085, 0.2385, 0.6872], ["Si", 0.5005, 0.3438, 0.9536], ["O", 0.4399, 0.0255, 0.8273], ["O", 0.7804, 0.9145, 0.6811], ["O", 0.7194, 0.1572, 0.6517], ["Si", 0.5819, 0.6958, 0.7477], ["Si", 0.5116, 0.5267, 0.9076], ["O", 0.6648, 0.6677, 0.6561], ["O", 0.1608, 0.7447, 0.8365], ["O", 0.5218, 0.8493, 0.9235], ["O", 0.6402, 0.5792, 0.7486], ["O", 0.7845, 0.2254, 0.748], ["O", 0.6096, 0.028, 0.867], ["O", 0.5219, 0.3885, 0.9213], ["Si", 0.5219, 0.416, 0.7384], ["O", 0.6739, 0.663, 0.9135], ["O", 0.3632, 0.3321, 0.7551], ["Si", 0.4567, 0.0993, 0.6954], ["O", 0.8116, 0.5818, 0.8638], ["O", 0.1628, 0.8491, 0.9654], ["Si", 0.764, 0.2961, 0.6721], ["O", 0.232, 0.0069, 0.863], ["O", 0.348, 0.5175, 0.8229], ["O", 0.3847, 0.998, 0.9174], ["O", 0.4671, 0.5147, 0.8754], ["O", 0.4546, 0.3192, 0.6516], ["Si", 0.4946, 0.3366, 0.6191], ["Si", 0.9945, 0.8854, 0.7537], ["Si", 0.3311, 0.4415, 0.8522], ["O", 0.0226, 0.4515, 0.8313], ["Nd", 0.2689, 0.5002, 0.7765], ["O", 0.339, 0.1529, 0.7937], ["O", 0.6333, 0.3283, 0.6064], ["Si", 0.5177, 0.999, 0.9311], ["Si", 0.612, 0.1797, 0.7479], ["O", 0.322, 0.6729, 0.605], ["O", 0.8386, 0.6664, 0.6062], ["Si", 0.4767, 0.7181, 0.9456], ["O", 0.1439, 0.2555, 0.788], ["O", 0.4197, 0.5941, 0.7374], ["O", 0.6738, 0.8464, 0.7314], ["O", 0.272, 0.1915, 0.9015], ["Nd", 0.1454, 0.1425, 0.6393], ["Si", 0.0531, 0.6053, 0.8179], ["O", 0.8124, 0.1353, 0.6051], ["O", 0.0762, 0.7512, 0.8856], ["O", 0.4167, 0.5729, 0.9268], ["O", 0.623, 0.7871, 0.9659], ["O", 0.4795, 0.7385, 0.6797], ["O", 0.9872, 0.4862, 0.9664], ["O", 0.3423, 0.1596, 0.6962], ["O", 0.349, 0.1883, 0.6059], ["O", 0.0368, 0.5332, 0.6063], ["Nd", 0.2629, 0.6006, 0.7021], ["O", 0.1526, 0.7449, 0.6989], ["O", 0.5635, 0.1135, 0.7791], ["O", 0.9764, 0.8356, 0.8431], ["O", 0.265, 0.6991, 0.7451], ["Si", 0.8218, 0.9368, 0.7137], ["O", 0.3418, 0.6807, 0.9663], ["O", 0.6769, 0.1237, 0.9208], ["Nd", 0.8411, 0.1953, 0.8075], ["O", 0.1946, 0.4397, 0.8698], ["Si", 0.1832, 0.6797, 0.6174], ["Si", 0.1223, 0.8456, 0.8562], ["O", 0.9692, 0.1949, 0.9212], ["O", 0.5012, 0.4791, 0.969], ["O", 0.1934, 0.7054, 0.6502], ["Si", 0.9288, 0.5951, 0.8867], ["O", 0.8185, 0.6758, 0.9638], ["O", 0.9009, 0.6005, 0.8131], ["O", 0.5293, 0.0155, 0.6072], ["O", 0.1649, 0.313, 0.6077], ["O", 0.9998, 0.9945, 0.6061], ["O", 0.8555, 0.1739, 0.9677], ["O", 0.5143, 0.0058, 0.9656], ["O", 0.0468, 0.7676, 0.7563], ["O", 0.5012, 0.4314, 0.7052], ["O", 0.244, 0.3294, 0.6767], ["O", 0.4968, 0.2104, 0.8684], ["O", 0.6469, 0.8913, 0.635], ["Si", 0.8417, 0.6758, 0.8348], ["O", 0.8803, 0.3049, 0.6954], ["Si", 0.3853, 0.3198, 0.6832], ["O", 0.929, 0.8614, 0.9185], ["O", 0.0744, 0.3885, 0.7365], ["Si", 0.5661, 0.1304, 0.8498], ["Nd", 0.7788, 0.0213, 0.8901], ["O", 0.9256, 0.214, 0.8594], ["Si", 0.9998, 0.1785, 0.953], ["O", 0.7169, 0.6976, 0.8218], ["Nd", 0.8741, 0.6784, 0.6518], ["Si", 0.6288, 0.7922, 0.6636], ["Si", 0.4075, 0.0476, 0.7958], ["Si", 0.7362, 0.8199, 0.7984], ["O", 0.1332, 0.047, 0.7565], ["O", 0.4984, 0.0587, 0.7259], ["O", 0.8726, 0.8527, 0.7777], ["O", 0.3571, 0.1938, 0.9651], ["Si", 0.3313, 0.1799, 0.8718], ["O", 0.4983, 0.4779, 0.6054], ["O", 0.3825, 0.9646, 0.674], ["O", 0.2937, 0.8944, 0.7825], ["O", 0.7645, 0.9657, 0.813], ["O", 0.1229, 0.6135, 0.7879], ["O", 0.9244, 0.8707, 0.7229], ["Si", 0.2084, 0.8407, 0.6715], ["Nd", 0.1781, 0.9881, 0.928], ["Si", 0.8227, 0.7049, 0.9303], ["O", 0.144, 0.3158, 0.9664], ["O", 0.302, 0.2767, 0.8492], ["Si", 0.6732, 0.0482, 0.626], ["O", 0.8621, 0.5783, 0.9179], ["O", 0.5846, 0.7422, 0.7805], ["Si", 0.9214, 0.2639, 0.7253], ["O", 0.9086, 0.1057, 0.722], ["O", 0.0065, 0.0358, 0.9649], ["O", 0.1779, 0.8189, 0.6042], ["O", 0.6016, 0.3239, 0.7446], ["O", 0.9615, 0.4587, 0.8851], ["Nd", 0.8502, 0.3493, 0.9328], ["O", 0.1122, 0.906, 0.6586], ["Si", 0.0295, 0.3848, 0.8624], ["O", 0.6443, 0.3344, 0.9652], ["O", 0.7031, 0.2477, 0.8319], ["O", 0.8208, 0.4499, 0.6586], ["Si", 0.1852, 0.7534, 0.7648]]}, "definitions": "The barrier for holes is the channel's valence edge less the insulator's, and that for electrons is the insulator's conduction edge less the channel's. By our own rule, the glass's valence edge passes over one filled level for every 20 anions, which in oxides usually puts it 0.2 to 0.7 eV under the highest, and with nitrogen can put it further. Its conduction edge passes over up to as many empty levels that are spread over fewer than ten atoms.", "run_times": ["r²SCAN and HSE06 on the channel's crystal in our DFT code (8 atoms): 8 s on 16 vCPUs (Intel Xeon).", "melt, quench and vibrations of the glass with PET-MAD, 6 runs (116 atoms): 2,160 to 2,812 s each on 4 vCPUs (AMD EPYC).", "r²SCAN relaxation of the glass in our DFT code, 6 runs (116 atoms): 204 to 504 s each on 16 vCPUs (AMD EPYC, Intel Xeon).", "levels of the glass in our DFT code, once with HSE06 and twice with dielectric-dependent PBE0, 6 runs (116 atoms): 212 to 333 s each on 16 vCPUs (AMD EPYC).", "melt and quench of the insulator on the channel with PET-MAD, 10 runs (296 atoms): 753 to 2,595 s each on 16 vCPUs (AMD EPYC, Intel Xeon).", "r²SCAN relaxation of the stack in our DFT code, 10 runs (392 atoms): 276 to 676 s each on 16 vCPUs (AMD EPYC, Intel Xeon)."]}